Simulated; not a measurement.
{"title": "A matched pair for the selective deposition of Mo: MoF₆, with no inhibitor, on oxidised Ru and on Si₃N₄", "precursor": "MoF₆ [molybdenum hexafluoride]", "co-reactant": "H₂ [hydrogen]", "series": ["Selective deposition: MoF₆ [molybdenum hexafluoride], with no inhibitor, on two surfaces. The first is each member in turn, and the second is amorphous Si₃N₄ with 4.3 NH₂ and 4.3 NH per nm²"], "method": "Plane-wave PAW DFT, on periodic slabs. Learned potentials quenched any glass and proposed the poses and paths, and r²SCAN+rVV10 refined the lowest, so it gives the structures, bond lengths and charges. The other functionals' energies are single points on those structures, with hybrids only where the slab has a gap. A lower pose or path may exist, and only a few sorts of first reaction were searched.", "known_errors": "Such calculations failed our test of whether they predict a measured selectivity. A kinetic rule, which we fixed beforehand, turned their energies into a call of growth on one surface, on the other, or with no selectivity. It was right for 22 of 50 published cases (44%), where always saying “no selectivity” is right for 25. Of the 25 selective cases it got 6 and had 3 backwards, and it called 9 of the other 25 selective. Where all the functionals agreed it was right for 19 of 38. On 24 further cases it got 11, as does that same guess. This tests the slabs, the energies and that rule together, and says nothing of any one energy's accuracy. The simpler comparisons of rates that are given here weren't tested themselves, and neither they nor the methods' agreement should be read as a forecast of whether or where a film grows. Each surface is one small, ideal patch, which is taken to stay as it is. A rate is that of the most reactive site that was found, however scarce, so a face with few such sites can seem as reactive as one with many. Steps, grain boundaries, dirt, later reactions, the precursor's decomposition in the gas and the growth of nuclei are left out, so a ratio of first steps' rates isn't a film's selectivity. This method's transition states missed our check against measurements: r²SCAN+rVV10 put 18 of 19, mostly of small molecules on silicon and metals, lower against the gas than experiments do, and was off by 0.38 eV on average (76% of their mean size, or 3.7 decades in a rate at 250 °C), and rev-vdW-DF2 by 0.30 eV (59%). A second check judged r²SCAN+rVV10's mean errors by pass marks that we fixed beforehand. Its measurements are mostly of small molecules, and its desorptions mostly of weakly bound ones, near 200 K. The 55 free-energy barriers to desorption from metals were 22% off, mostly too high, which passes, but is no better than guessing one value for all (rev-vdW-DF2 was 30% off, mostly too low, and misses). Without Au and Ag r²SCAN+rVV10's error is 32%, which would miss. The 31 on bare oxides and graphite were 18% off, which passes (rev-vdW-DF2 was 29% off, and misses). The 20 prefactors of desorption were 1.5 decades off, mostly too high, which only just passes, but is no better than guessing one value for all. The 16 free-energy barriers to a first reaction on metals were 26% off, mostly too low, which misses (rev-vdW-DF2 was 26% off, mostly too low, and misses). The 14 free-energy barriers to a layer's decomposition on metals were 51% off, mostly too high, which misses, and is no better than guessing one value for all (rev-vdW-DF2 was 50% off, and misses). The worst was four times too high, in a perfect layer that left its fragments no free site, and 3 more layers gave no value. The 10 chances that a precursor reacts at a collision were 4.2 decades off, too high in 8, which misses, and is no better than guessing one value for all (rev-vdW-DF2 was 4.0 decades off, too high in 8, and misses). About half of those references are our estimates from the dose that saturates a face, whereas the calculation is for its best site. The 12 chances that H₂ or CH₄ reacts at a collision with a metal were 1.6 decades off, too high in 12, which passes (rev-vdW-DF2 was 1.0 decades off, too high in 10, and passes). The 43 full layers' densities were 27% off, which misses. On metals the outcome was right for 42 of 43 molecules that react on heating, and 18 of 27 that leave whole, which misses. Another 5 of its slowest cases hadn't ended. No rate was checked for a precursor of Mo, Ru or Hf, on a native oxide, or for any precursor on a layer. The Si₃N₄ slab isn't in its lowest form. The values here count from the slab as it was prepared, unless they say otherwise.", "definitions": "Energies are electronic ones, in eV, with no zero-point term. A binding energy, a top and a reaction energy count from the surface and the molecule apart, and are negative where they lie lower. A reaction's top is its highest saddle, or what stands in for one, and its products may lie higher still. Its barrier is that top above the whole molecule's bound state, as it's given. No barrier was searched between that state and the gas or a path's start, so the desorption barrier is taken as the binding's size. A reaction's values are those of the site where its path was followed, and its product may lie lower at another. A table of the fastest reaction's rates takes each method's own fastest at each temperature. A star marks what is bound to the surface, and ·H a molecule or ligand that has taken up a hydrogen.", "rates": {"about": "Rates are by transition-state theory, from each named method's energies on r²SCAN+rVV10's structures, with a value for each temperature. The spread is the range of the methods' logarithms. rev-vdW-DF2 and optB88-vdW are close kin, so their agreement shows little. Gases are ideal, with their translation, rigid rotation, symmetry number and spin. Calculated vibrations are r²SCAN+rVV10's harmonic ones, of the whole molecule and of the surface's light atoms that it engages. A small imaginary one counts as real, and any under 50 cm⁻¹ is raised to that. Estimated vibrations come from a rule of ours, which turns a gas's rigid motions into soft vibrations and is fitted to calculated ones, so their prefactors are only typical ones. On 919 calculated states, most of them outside that fit, it misses the free energy's thermal part by 12% on average (about 13-fold in a rate at 280 °C), and by far more with bulky ligands, so it's shifted to match a like calculated state where there is one. Every site is taken to cover 0.2 nm², to match the calculated one, to ignore its neighbours and to trap each molecule that strikes it while it's empty. Desorption follows from that by detailed balance. “At once” marks a constant over kT/h, about 10¹³ s⁻¹, where this theory fails and no spread is given. A reaction's rate is how fast an unreacted site is converted for good, if that were its only reaction. A product can fall back until its by-product leaves, or until a further step uses it up, which is assumed to take a second. Only the time that a site spends unreacted is counted, so a rate can exceed that step's. The rate includes the wait for a molecule, so it can't exceed the collisions, and methods that all reach that limit may still differ on the barrier. Tunnelling, other conformers and a weakly bound molecule's free gliding are left out, so the spread isn't the whole error. These are single steps on an ideal face, and not rates of growth.", "celsius": [250, 400, 550], "pressures_Pa": {"precursor": 10, "co-reactant": 100}}, "surfaces": {"oxidised Ru": {"is": "a disordered RuO₂ layer on Ru(0001), with 3.8 OH per nm² (a model of ruthenium's native oxide)", "note": "This is one patch of 1.6 nm², whose sites differ from each other and from other patches', and it has many forms of much the same energy. Its thickness and oxygen content were set, and not calculated. In r²SCAN+rVV10 some of its Ru have weak moments, which weren't checked against a measurement.", "its_form_here": "These are the values of another form of the surface, 0.06 eV below the prepared one in r²SCAN+rVV10, to which it relaxed once a molecule was taken off.", "work_function_eV": {"r²SCAN+rVV10": 5.43}}, "Si₃N₄": {"is": "amorphous Si₃N₄ with 4.3 NH₂ and 4.3 NH per nm²", "note": "This is one patch of 1.2 nm² of one glass, whose sites differ from each other and from other patches'. Its top has tetrahedra that share an edge, which may be unusually reactive.", "slab's_band_edges_from_the_vacuum_eV": {"r²SCAN+rVV10": {"highest_filled": -4.53, "lowest_empty": -0.76}, "HSE06-D3(BJ)": {"highest_filled": -5.15, "lowest_empty": -0.75}}}}, "precursor_on_the_clean_surfaces": {"oxidised Ru": {"cell": "1.57 nm², 132 atoms before the gas, 1×1 k-points and 570 eV", "doubts": ["Some of these results are doubtful; see the notes after them."], "whole_molecule": {"held_by": "1 bond between its Mo and the face's O, 2 bonds between its F and the face's Ru and 2 hydrogen bonds between its F and the face's H", "shortest_distances_Å": {"its Mo to the face's O": 1.87, "its F to the face's Ru": 2.15, "its F to the face's H": 1.93}, "its_most_stretched_bond": "Mo–F, by 15%", "bader_charge_of_the_bound_molecule_e": -0.49, "binding_energy_eV": {"r²SCAN+rVV10": -1.59, "rev-vdW-DF2": -1.15, "optB88-vdW": -1.35, "spread": "0.44 eV (28%)"}, "vibrations": "calculated", "desorption": {"log10_prefactor_per_second_at_400_C": 17.0, "log10_rate_constant_per_second": {"r²SCAN+rVV10": [2.8, 6.0, 8.0], "rev-vdW-DF2": [7.0, 9.3, 10.7], "optB88-vdW": [5.1, 7.8, 9.4], "spread": [4.2, 3.3, 2.7]}}}, "fastest_reaction_by_r²SCAN+rVV10_at_400_C": {"equation": "O–H* + MoF₆ → O–MoF₅* + HF", "sort": "exchange of its F with the face's O–H", "lengths_at_its_top_Å": {"O–H, parting": 1.31, "H–F, forming": 1.06, "Mo–O, forming": 1.86}, "barrier_eV": {"r²SCAN+rVV10": 0.5, "rev-vdW-DF2": 0.4, "optB88-vdW": 0.42, "spread": "0.10 eV (20%)"}, "reaction_energy_with_the_by_product_in_the_gas_eV": {"r²SCAN+rVV10": -0.74, "rev-vdW-DF2": -0.53, "optB88-vdW": -0.67, "spread": "0.21 eV (28%)"}, "desorption_barrier_of_the_by_product_eV": {"r²SCAN+rVV10": 0.7, "rev-vdW-DF2": 0.63, "optB88-vdW": 0.65, "spread": "0.07 eV (10%)"}, "vibrations": "calculated", "log10_prefactor_per_second_at_400_C": 13.0}, "other_reactions": [{"equation": "MoF₆ → MoF₅* + F*", "doubts": ["Its top is the highest structure on the lowest way through all that DFT's search calculated, and may be no true saddle.", "Some of these results are doubtful; see the notes after them."], "r²SCAN+rVV10": {"reaction_energy_eV": -1.07}, "notes_on_the_results": {"doubts": ["At 400 °C its product mostly falls back.", "Its product is only a shoulder just past the saddle, and no settled form of it was found.", "Its top has no imaginary vibration among the atoms that were moved, so it's very flat, or needs more of the face to move."]}}], "notes_on_the_results": {"doubts": ["The single point of the bound molecule has a force of 0.15 eV/Å, where the run that made its structure had 0.02."]}}, "Si₃N₄": {"cell": "1.16 nm², 105 atoms before the gas, 1×1 k-points and 570 eV", "whole_molecule": {"held_by": "1 bond between its Mo and the face's N and 4 hydrogen bonds between its F and the face's H", "shortest_distances_Å": {"its Mo to the face's N": 2.32, "its F to the face's H": 2.12}, "bader_charge_of_the_bound_molecule_e": -0.38, "binding_energy_eV": {"r²SCAN+rVV10": -1.23, "rev-vdW-DF2": -0.95, "optB88-vdW": -1.14, "HSE06-D3(BJ)": -1.15, "spread": "0.28 eV (23%)"}, "vibrations": "calculated", "desorption": {"log10_prefactor_per_second_at_400_C": 17.3, "log10_rate_constant_per_second": {"r²SCAN+rVV10": [7.0, 9.3, 10.8], "rev-vdW-DF2": [9.7, 11.4, 12.5], "optB88-vdW": [7.9, 10.0, 11.3], "HSE06-D3(BJ)": [7.8, 9.9, 11.3], "spread": [2.7, 2.1, 1.7]}}}, "fastest_reaction_by_r²SCAN+rVV10_at_400_C": {"equation": "N–H* + MoF₆ → N–MoF₅* + HF", "doubts": ["Some of these results are doubtful; see the notes after them."], "sort": "exchange of its F with the face's N–H", "lengths_at_its_top_Å": {"N–H, parting": 1.43, "Mo–F, parting": 1.9, "Mo–N, forming": 2.2}, "barrier_eV": {"r²SCAN+rVV10": 0.59, "rev-vdW-DF2": 0.58, "optB88-vdW": 0.62, "HSE06-D3(BJ)": 0.6, "spread": "0.04 eV (7%)"}, "reaction_energy_with_the_by_product_in_the_gas_eV": {"r²SCAN+rVV10": -0.37, "rev-vdW-DF2": -0.33, "optB88-vdW": -0.47, "HSE06-D3(BJ)": -0.64, "spread": "0.31 eV (84%)"}, "desorption_barrier_of_the_by_product_eV": {"r²SCAN+rVV10": 0.44, "rev-vdW-DF2": 0.39, "optB88-vdW": 0.44, "HSE06-D3(BJ)": 0.35, "spread": "0.09 eV (20%)"}, "vibrations": "calculated", "log10_prefactor_per_second_at_400_C": 12.1, "notes_on_the_results": {"doubts": ["Another proposed path, which might be lower, came to nothing in DFT."]}}, "other_reactions": [{"equation": "MoF₆ → MoF₅* + F*, opening one of the face's Si–N bonds", "r²SCAN+rVV10": {"reaction_energy_eV": -1.85}, "notes_on_the_results": {"doubts": ["At 400 °C its product mostly falls back."]}}]}}, "co_reactant_on_the_clean_surface": {"oxidised Ru": {"cell": "1.57 nm², 132 atoms before the gas, 1×1 k-points and 540 eV", "whole_molecule": {"held_by": "no bond or hydrogen bond, going by distances", "shortest_distances_Å": {"its H to the face's Ru": 1.98}, "its_most_stretched_bond": "H–H, by 6%", "bader_charge_of_the_bound_molecule_e": 0.08, "binding_energy_eV": {"r²SCAN+rVV10": -0.27, "rev-vdW-DF2": -0.15, "optB88-vdW": -0.15, "spread": "0.12 eV (44%)"}, "vibrations": "calculated", "desorption": {"log10_rate_constant_per_second": {"r²SCAN+rVV10": ["at once", "at once", "at once"], "rev-vdW-DF2": ["at once", "at once", "at once"], "optB88-vdW": ["at once", "at once", "at once"]}}}, "fastest_reaction_by_r²SCAN+rVV10_at_400_C": {"equation": "OH* + H₂ → H* + H₂O", "sort": "condensation of its H–H with the face's O–H group", "lengths_at_its_top_Å": {"H–H, parting": 0.86, "H–O, forming": 1.56, "Ru–H, forming": 1.87}, "barrier_eV": {"r²SCAN+rVV10": 0.54, "rev-vdW-DF2": 0.55, "optB88-vdW": 0.61, "spread": "0.07 eV (13%)"}, "top_eV": {"r²SCAN+rVV10": 0.27, "rev-vdW-DF2": 0.4, "optB88-vdW": 0.46, "spread": "0.19 eV (70%)"}, "reaction_energy_with_the_by_product_in_the_gas_eV": {"r²SCAN+rVV10": 0.39, "rev-vdW-DF2": 0.43, "optB88-vdW": 0.5, "spread": "0.11 eV (28%)"}, "desorption_barrier_of_the_by_product_eV": {"r²SCAN+rVV10": 1.27, "rev-vdW-DF2": 1.13, "optB88-vdW": 1.16, "spread": "0.14 eV (11%)"}, "vibrations": "calculated", "log10_prefactor_per_second_at_400_C": 12.2}, "log10_rate_of_the_fastest_reaction_per_site_per_second": {"r²SCAN+rVV10": [0.0, 0.7], "rev-vdW-DF2": [-1.3, -0.3, 0.3], "optB88-vdW": [-1.8, -0.7, 0.0]}, "other_reactions": [{"equation": "H₂ → H* + H*", "r²SCAN+rVV10": {"top_eV": -0.2, "reaction_energy_eV": -0.72}, "notes_on_the_results": {"doubts": ["At 400 °C its product mostly falls back."]}}]}}, "co_reactant_on_what_the_precursor_leaves_at_250_C": {"oxidised Ru": {"the_fragment": "It's the product of O–H* + MoF₆ → O–MoF₅* + HF. The fragment is taken as given. By r²SCAN+rVV10 at 250 °C and 10 Pa it forms at 10^4.2 s⁻¹ for each site. That first reaction has doubts of its own. An atom that is called the face's may be the fragment's.", "cell": "1.57 nm², 137 atoms before the gas, 1×1 k-points and 570 eV", "whole_molecule": {"held_by": "no bond or hydrogen bond, going by distances", "shortest_distances_Å": {"its H to the face's Ru": 2.54}, "bader_charge_of_the_bound_molecule_e": 0.03, "binding_energy_eV": {"r²SCAN+rVV10": -0.16, "rev-vdW-DF2": -0.13, "optB88-vdW": -0.15, "spread": "0.03 eV (19%)"}, "vibrations": "calculated", "desorption": {"log10_rate_constant_per_second": {"r²SCAN+rVV10": ["at once", "at once", 13.2], "rev-vdW-DF2": ["at once", "at once", "at once"], "optB88-vdW": ["at once", "at once", "at once"]}}}, "fastest_reaction_by_r²SCAN+rVV10_at_400_C": {"equation": "MoF₅* + H₂ → MoHF₄* + HF", "sort": "transfer of its hydrogen to the fragment's F", "lengths_at_its_top_Å": {"H–H, parting": 0.96, "H–F, forming": 1.17, "Mo–H, forming": 1.85}, "barrier_eV": {"r²SCAN+rVV10": 1.46, "rev-vdW-DF2": 1.24, "optB88-vdW": 1.33, "spread": "0.22 eV (15%)"}, "top_eV": {"r²SCAN+rVV10": 1.3, "rev-vdW-DF2": 1.12, "optB88-vdW": 1.18, "spread": "0.18 eV (14%)"}, "reaction_energy_with_the_by_product_in_the_gas_eV": {"r²SCAN+rVV10": 1.33, "rev-vdW-DF2": 1.13, "optB88-vdW": 1.24, "spread": "0.20 eV (15%)"}, "desorption_barrier_of_the_by_product_eV": "The products lie under 0.1 eV higher apart than where the path ended, which may be a strained state.", "vibrations": "calculated", "log10_prefactor_per_second_at_400_C": 11.0}, "log10_rate_of_the_fastest_reaction_per_site_per_second": {"r²SCAN+rVV10": [-9.5, -6.6, -4.8], "rev-vdW-DF2": [-7.7, -5.2, -3.7], "optB88-vdW": [-8.4, -5.7, -4.1], "spread": [1.8, 1.4, 1.1]}}, "Si₃N₄": {"the_fragment": "It's the product of N–H* + MoF₆ → N–MoF₅* + HF. The fragment is taken as given. By r²SCAN+rVV10 at 250 °C and 10 Pa it forms at 10^4.0 s⁻¹ for each site. That first reaction has doubts of its own. An atom that is called the face's may be the fragment's.", "cell": "1.16 nm², 110 atoms before the gas, 1×1 k-points and 570 eV", "whole_molecule": {"held_by": "no bond or hydrogen bond, going by distances", "shortest_distances_Å": {"its H to the face's Si": 3.14}, "bader_charge_of_the_bound_molecule_e": 0.0, "binding_energy_eV": {"r²SCAN+rVV10": -0.08, "rev-vdW-DF2": -0.09, "optB88-vdW": -0.11, "HSE06-D3(BJ)": -0.1, "spread": "0.03 eV"}, "vibrations": "calculated", "desorption": {"log10_prefactor_per_second_at_400_C": 12.4, "log10_rate_constant_per_second": {"r²SCAN+rVV10": [12.7, 12.6, 12.6], "rev-vdW-DF2": [12.6, 12.6, 12.5], "optB88-vdW": [12.4, 12.4, 12.4], "HSE06-D3(BJ)": [12.5, 12.5, 12.4], "spread": [0.3, 0.2, 0.2]}}}, "fastest_reaction_by_r²SCAN+rVV10_at_400_C": {"equation": "MoF₅* + H₂ → MoHF₄* + HF", "doubts": ["Some of these results are doubtful; see the notes after them."], "sort": "transfer of its hydrogen to the fragment's F", "lengths_at_its_top_Å": {"H–H, parting": 2.05, "Mo–F, parting": 3.18, "Mo–H, forming": 1.65}, "barrier_eV": {"r²SCAN+rVV10": 0.89, "rev-vdW-DF2": 0.95, "optB88-vdW": 1.01, "HSE06-D3(BJ)": 0.98, "spread": "0.12 eV (13%)"}, "top_eV": {"r²SCAN+rVV10": 0.81, "rev-vdW-DF2": 0.86, "optB88-vdW": 0.9, "HSE06-D3(BJ)": 0.88, "spread": "0.09 eV (11%)"}, "reaction_energy_with_the_by_product_in_the_gas_eV": {"r²SCAN+rVV10": 1.25, "rev-vdW-DF2": 1.23, "optB88-vdW": 1.31, "HSE06-D3(BJ)": 0.86, "spread": "0.45 eV (36%)"}, "the_same_with_the_product_settled_to_a_lower_form_which_the_rates_do_not_use_eV": {"r²SCAN+rVV10": 1.02, "rev-vdW-DF2": 0.99, "optB88-vdW": 1.09, "HSE06-D3(BJ)": 0.54, "spread": "0.55 eV (54%)"}, "desorption_barrier_of_the_by_product_eV": {"r²SCAN+rVV10": 0.64, "rev-vdW-DF2": 0.59, "optB88-vdW": 0.63, "HSE06-D3(BJ)": 0.6, "spread": "0.05 eV (8%)"}, "vibrations": "calculated", "log10_prefactor_per_second_at_400_C": 9.0, "notes_on_the_results": {"doubts": ["Its saddle is very loose, or another motion's."]}}, "log10_rate_of_the_fastest_reaction_per_site_per_second": {"r²SCAN+rVV10": [-6.8, -4.6, -3.3], "rev-vdW-DF2": [-7.2, -5.0, -3.6], "optB88-vdW": [-7.6, -5.2, -3.8], "HSE06-D3(BJ)": [-7.3, -5.1, -3.7], "spread": [0.8, 0.6, 0.5]}}}, "comparison": {"about": "These are calculated steps on ideal slabs, and no forecast of whether or where a film grows, even where the methods agree. A rule that we built on such steps called 22 of 50 published cases of selective deposition rightly (44%), where always saying “no selectivity” gets 25. What follows comes from the same states as the rates above. The precursor's uptake is how often an empty site gains it for at least a second. Where the bound molecule stays that long, every collision is assumed to count, less any that a calculated saddle before that state turns back. Otherwise it's the collisions times the chance of its likeliest reaction that leaves its central atom there. It has a range where a product can fall back or carry that atom off, or where the whole molecule, if it ignored its neighbours, would fill most sites but leaves within a second, as the further step that uses that state up takes a second or no time. Where r²SCAN+rVV10 has a by-product leave within that second, its calculated exit is the further step, and gives no range.", "log10_of_the_precursor's_uptake_on_oxidised Ru_over_that_on_Si₃N₄": {"r²SCAN+rVV10": [0.2, 1.0, 1.7], "rev-vdW-DF2": [2.2, 2.9, 3.2], "optB88-vdW": [0.5, 1.8, "1.4 to 2.4"], "spread": [2.0, 1.9, 1.8]}, "at_400_C": "By r²SCAN+rVV10, on oxidised Ru the precursor is taken up by reacting (O–H* + MoF₆ → O–MoF₅* + HF), at about 10^4 s⁻¹. On oxidised Ru part of that reaction's way has no calculated top, so the rate may be too high. On Si₃N₄ the precursor is taken up by reacting (N–H* + MoF₆ → N–MoF₅* + HF), at about 10^3 s⁻¹. Its calculated uptake is at least tenfold faster on oxidised Ru by all 3 methods. It's over 1 s⁻¹ on both by all 3 methods."}, "run_times": {"about": "Measured hours of all the calculations that this pair draws on, most of which other records share. A card is a GPU.", "programs": ["dft", "dft", "PET-MAD-S 1.6.0", "PET-OMat-S 1.0.0", "dft-python", "simple-dftd3 1.7"], "r²SCAN+rVV10": {"core_hours": 2171.13, "card_hours": 1.81}, "rev-vdW-DF2": {"core_hours": 146.24}, "optB88-vdW": {"core_hours": 129.22}, "HSE06-D3(BJ)": {"core_hours": 2.89, "card_hours": 0.09}, "searches, and other runs": {"core_hours": 977.76, "card_hours": 0.11}}}